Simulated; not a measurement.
{"formula": "MgCdGe2As4", "space_group": "I-4", "property": "second-order optical susceptibility", "method": {"name": "r²SCAN perturbation theory to third order, for the electrons at low frequency with the ions held, on the structure from r²SCAN+rVV10", "program": "The DFT code, with our own scripts for the figures over directions", "known_error": "In our tests on CdTe, ZnGeP₂, GaAs and ZnO, whose gaps in r²SCAN are under 1.5 eV, the largest entries were 1.2, 1.2, 1.35 and 3.2 times those measured with infrared light (ZnO's by Zu et al., arXiv:2304.14532), and a smaller entry was far rougher."}, "notes": ["The response has local fields but no excitons, and keeps r²SCAN's own gap, which is about 0.8 eV on its k-mesh, though a mesh can miss the band edges.", "d is half of χ⁽²⁾, in Voigt's notation with x, y and z along a, b and c. Symmetry, and Kleinman's at low frequency, gives the entries that aren't listed, and all change sign in the inverted crystal.", "A powder's d is Kurtz and Perry's root mean square over orientations, which ignores phase matching. The largest d is a size, without its sign."], "caution": "The crystal's structure or ground state is in some doubt; see the notes after the results.", "structure": {"cell": {"a": 5.949, "c": 11.142}, "sites": [["Mg", "2a", 0, 0, 0], ["Cd", "2c", 0, 0.5, 0.25], ["Ge", "2b", 0, 0, 0.5], ["Ge", "2d", 0, 0.5, 0.75], ["As", "8g", 0.2232, 0.2532, 0.6232]], "relaxed_in": "r²SCAN+rVV10", "starting_structure": "a calculated one from the Open Quantum Materials Database"}, "values": {"powder_d_pm_per_V": 153, "largest_d_with_pump_and_harmonic_polarised_alike_pm_per_V": 210, "light_polarised_for_that_d": "at θ = 55° from z and φ = −44° from x", "d_pm_per_V": {"d14": 181, "d31": -3.77}, "refractive_indices_for_light_polarised": {"across c": 3.386, "along c": 3.477}, "miller_ratio_pm_per_V": 0.126}, "ground_state": {"method": "r²SCAN+rVV10", "program": "dft", "energy_above_hull_meV_per_atom": 6, "magnetic_order": "none"}, "notes_on_the_results": {"notes": ["Miller's ratio is the powder's d over the cube of the mean linear susceptibility. The run bounds its own numerical error at 0.18 pm/V in an entry of d.", "The remaining notes are on the crystal's structure and ground state.", "At its size, the gap in r²SCAN+rVV10 is typically 20 to 40% too narrow, by our tests, and can be under half the real one."]}, "run_times": {"this_property": ["r²SCAN DFPT Raman tensors and χ⁽²⁾ with their ground state (8 atoms, 4×4×4 k-mesh, 7×7×7 k-mesh for the density and further k-points of its own for the field's response): 23 min on 16 vCPUs (AMD EPYC)."]}}